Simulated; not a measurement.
{"formula": "CuHgSeBr", "space_group": "Pmma", "property": "point defect", "of": {"defect": "Pm on Hg's site", "site": ["Hg", "2b", 0, 0.5, 0]}, "method": {"name": "r²SCAN+rVV10 supercell at one k-point, searched from several starting structures in PBEsol, corrected for its size, and set against HSE06's band edges, with the 4f electrons of Pm held in the core, as many as Pm³⁺ has", "program": "VASP 6.6.1, with our DFT code for the band edges and the permittivity, and pydefect 0.10.1 for the correction", "known_error": "This sort of defect wasn't checked systematically, but donors' levels deeper than 0.1 eV were 0.4 eV from measured ones on average, and anion vacancies' 0.6 eV; any level at which the 4f shell of Pm gains or loses an electron is missing, and so is any charge that needs one; formation energies were 0.5 eV off for Schottky and Frenkel pairs, nearly all in halides, and a like calculation of neutral oxygen vacancies was 0.8 eV off."}, "notes": ["Charges from +1 to −1 were calculated, in a supercell of 48 atoms whose images lie 9.6 Å apart. There, at one mean-value k-point, away from Γ, VASP relaxed eleven defect structures with PBEsol, and then, with r²SCAN+rVV10, the best at each charge that the defect held. A relaxation stops, often at its first step in the second functional, once it is predicted to gain under 4 meV more in the first or 8 meV in the second, and that gain is counted. One that runs out of steps may have up to 50 meV left. The size correction (after Kumagai and Oba) uses a static permittivity of 9.1 to 13.5 by axis. Of two sites it is on the one that is lowest at a charge of +1, by 1.16 eV in PBEsol. Its other charges were started only there, and on another site its levels may differ.", "The 4f electrons of Pm are held in the core, so any band edge, level or trapping that they would bring is left out.", "Only the nearest neighbours are listed, so longer bonds may be left out.", "The remaining notes are on the crystal's structure and ground state.", "r²SCAN binds monovalent Cu in halides too weakly against divalent Cu and the metal, by 0.3 to 0.5 eV for each Cu atom in our tests against measurement. So it makes the real CuCl, CuBr and CuI unstable, and halides with less Cu too stable.", "r²SCAN+rVV10 puts Cu's and Ag's filled d levels too high, so such a compound's gap is typically 0.6 to 1.1 eV too narrow, and can close."], "caution": "Some of these results are doubtful; see the notes after them.", "structure": {"cell": {"a": 9.883, "b": 4.264, "c": 9.631}, "sites": [["Cu", "4i", 0.1109, 0, 0.279], ["Hg", "2b", 0, 0.5, 0], ["Hg", "2f", 0.25, 0.5, 0.7152], ["Se", "4j", -0.004, 0.5, 0.7399], ["Br", "2e", 0.25, 0, 0.0486], ["Br", "2e", 0.25, 0, 0.4878]], "relaxed_in": "r²SCAN+rVV10", "starting_structure": "a measured one from the Crystallography Open Database"}, "values": {"stable_charges": null, "transition_levels": null, "formation_energy_with_fermi_level_at_valence_band_top_eV": null, "formation_energy_with_fermi_level_in_mid_gap_eV": null}, "ground_state": {"method": "r²SCAN+rVV10", "program": "our DFT code", "energy_above_hull_meV_per_atom": 23, "magnetic_order": "none"}, "notes_on_the_results": {"notes": ["The band edges are HSE06's, by our DFT code, 1.8 eV apart. Aligned by the mean electrostatic potential, HSE06's valence-band top lies 0.74 eV below r²SCAN+rVV10's, and its conduction-band bottom 0.21 eV above r²SCAN+rVV10's, whose gap is 0.86 eV with the supercell's settings. These values leave out spin–orbit coupling, which hardly changes the ground state's gap. Unless it is said below, a deep level stays put while those edges move, so its depth changes by that edge's shift.", "The defect's levels aren't settled, since at a charge of +1 the whole cell rearranged. Started from the same rearrangement, the perfect supercell gains nothing that matters in PBEsol, so the rearrangement is the defect's own, and reaches too far for this cell.", "The study goes on without counting those runs of the defect, so none of the numbers below is settled. That leaves no calculated state at a charge of +1, though one there may be stable. It may lie far lower, so any formation energy below may be far too high, and any charge beyond those that were calculated is a guess. As the Fermi level rises through the gap, the defect's charge goes from 0 to −1. (0/−1) lies 1.50 eV above the valence-band top and 0.32 eV below the conduction-band bottom.", "At a charge of 0, with one unpaired electron and 50% of the atoms' spin on one Hg and two Se, it has 2 Se at 2.91 Å, 4 Br at 2.94 Å and 4 Cu at 3.40 to 3.50 Å, where Hg had 2 Se at 2.51 Å and 3 Cu at 3.60 Å, and one Hg atom has moved 0.7 Å towards the defect's site. At a charge of −1, it has 2 Se at 2.88 to 2.96 Å, 4 Br at 2.90 to 3.01 Å and 3 Cu at 3.38 to 3.50 Å, where Hg had 2 Se at 2.51 Å and 2 Cu at 3.60 Å, and 2 Hg atoms have moved 0.8 to 0.9 Å off their sites.", "Formation energy, not settled: 2.76 eV with the Fermi level in mid-gap (2.76 eV at the valence-band top and 2.44 eV at the conduction-band bottom), with chemical potentials, counted from the elements at 0 K, of −6.63 eV for Pm and −0.30 eV for Hg, in equilibrium with solid Cu₃Br₄ from OQMD, solid HgBr from the Materials Project, solid Cu₃Se₂ from the Materials Project, solid Hg₃Se₂Br₂ from the Materials Project and solid PmBr₃ (structure by analogy). By these energies the crystal can't form from Br₂ at 1000 K and 1 bar (−1.08 eV for Br), so, of the growths that its competing phases allow, the one that needs the least of that gas is taken, whether or not it is the best. These energies put the crystal 23 meV per atom above its competing phases of other formulas, which is within the functional's error, so it is taken as level with them, which narrows the chemical potentials' range or fixes them.", "At a charge of −1 the defect can capture a hole from the valence-band top, which frees 1.50 eV. Its luminescence isn't settled, since its levels aren't, so these numbers are only for information. The atoms then move, by 8.4 amu^½ Å in mass-weighted distance, and give 0.38 eV to phonons, so the emission peaks at 1.12 eV. Of that relaxation, 0.06 eV is the correction for the cell's size, mostly for the ions' polarisation beyond it. The motion and its forces are only those within the cell. By the forces that set off that motion, the phonons' mean energy is 12 meV, and so the Huang–Rhys factor is 30. That makes the band 0.16 eV wide at half its height in the cold, and 0.33 eV at 300 K. The two states' parabolas cross 0.84 eV up, which is the classical barrier to capture without light. Any error in HSE06's gap passes into these energies.", "These further numbers aren't settled. A state at a charge of +1 isn't counted, since the whole cell rearranged. If it is counted, then by r²SCAN+rVV10's own states, at +1, 0 and −1, (+1/−1) lies 0.08 eV below the conduction-band bottom. The formation energy in mid-gap is then 1.69 eV, under the conditions of growth that favour the defect most."]}, "run_times": {"this_property": ["Our DFT code, r²SCAN single point, 2 runs (16 atoms): 16 s (24 k-points) and 31 s (108 k-points) on 4 vCPUs (AMD EPYC).", "Our DFT code, r²SCAN single point with band energies (16 atoms, 72 k-points, bands at 81 k-points): 34 s on 16 vCPUs (AMD EPYC).", "Our DFT code, r²SCAN single point with band energies (16 atoms, 72 k-points, bands at 4 k-points): 26 s on 4 vCPUs (AMD EPYC).", "Our DFT code, HSE06 single point with band energies (16 atoms, 63 k-points, bands at 2 k-points): 2.1 min on 32 vCPUs (AMD EPYC).", "Our DFT code, r²SCAN single point with band energies (16 atoms, 63 k-points, bands at 4 k-points): 15 s on 4 vCPUs (AMD EPYC).", "Our DFT code, r²SCAN DFPT Γ-point phonons, permittivity and Born charges with their ground state (16 atoms, 72 k-points, further k-points of its own for the field's response): 3.1 min on 16 vCPUs (AMD EPYC).", "pydefect, finite-size charge corrections, 11 runs: 2 to 3 s each on 4 vCPUs (AMD EPYC), summing to 23 s.", "Its runs, timed or not, include those on the perfect crystal, and any on an element, but not those behind its hull of competing phases."]}}